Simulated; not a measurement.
{"formula": "Mg3CuZn8", "space_group": "R3m", "property": "electric field gradients and quadrupole couplings", "method": {"name": "r²SCAN", "program": "dft", "known_error": "In our tests on 74 crystals, 83 quadrupole couplings of various elements lay typically 10% from the measured ones, and within 25% four times in five, though small ones can be far off."}, "notes": ["The gradients are for atoms at rest. Vzz is the tensor's principal value of largest size. A coupling is the size of eQVzz/h, for the isotope's tabulated quadrupole moment Q (Stone, IAEA, INDC(NDS)-0833, 2021). A site's number counts its element's sites in the structure's order."], "caution": "Some of these results are doubtful; see the notes after them.", "structure": {"cell": {"a": 5.067, "c": 24.826}, "sites": [["Mg", "3a", 0, 0, 0], ["Mg", "3a", 0, 0, 0.1268], ["Mg", "3a", 0, 0, 0.5063], ["Cu", "3a", 0, 0, 0.6288], ["Zn", "3a", 0, 0, 0.3146], ["Zn", "3a", 0, 0, 0.8149], ["Zn", "9b", 0.1662, 0.8338, 0.8997], ["Zn", "9b", 0.1677, 0.8323, 0.3965]], "relaxed_in": "r²SCAN", "starting_structure": "a calculated one from the Alexandria database"}, "values": {"sites": {"Mg1": {"Vzz_1e21_V_per_m2": -0.25, "asymmetry": 0.0, "isotope": "25Mg", "quadrupole_coupling_size_MHz": 1.2, "highest_NQR_line_MHz": 0.36}, "Mg2": {"Vzz_1e21_V_per_m2": 0.03}, "Mg3": {"Vzz_1e21_V_per_m2": 0.28, "asymmetry": 0.0, "isotope": "25Mg", "quadrupole_coupling_size_MHz": 1.35, "highest_NQR_line_MHz": 0.405}, "Cu": {"Vzz_1e21_V_per_m2": -0.21, "asymmetry": 0.0, "Vzz_axis": "along c (towards a neighbouring Mg)", "isotope": "63Cu", "quadrupole_coupling_size_MHz": 1.13, "highest_NQR_line_MHz": 0.563}, "Zn1": {"Vzz_1e21_V_per_m2": -2.74, "asymmetry": 0.0, "isotope": "67Zn", "quadrupole_coupling_size_MHz": 8.08, "highest_NQR_line_MHz": 2.42}, "Zn2": {"Vzz_1e21_V_per_m2": -1.43, "asymmetry": 0.0, "isotope": "67Zn", "quadrupole_coupling_size_MHz": 4.23, "highest_NQR_line_MHz": 1.27}, "Zn3": {"Vzz_1e21_V_per_m2": -2.32, "asymmetry": 0.23, "isotope": "67Zn", "quadrupole_coupling_size_MHz": 6.84, "highest_NQR_line_MHz": 2.03}, "Zn4": {"Vzz_1e21_V_per_m2": -1.96, "asymmetry": 0.39, "isotope": "67Zn", "quadrupole_coupling_size_MHz": 5.79, "highest_NQR_line_MHz": 1.69}}}, "ground_state": {"method": "r²SCAN", "program": "dft", "energy_above_hull_meV_per_atom": 54, "magnetic_order": "none"}, "notes_on_the_results": {"notes": ["At Cu, a coarser mesh of k-points changes the gradient by 25%.", "By Löwdin's projections, Cu's d orbitals hold 9.84 electrons, and dxy + dx²−y² − (dxz + dyz)/2 − dz² is 0.00, with z along the axis of Vzz. These counts move charge from anions to cations, so they compare only between sites with like neighbours, and to about 0.03 electron. A positive imbalance makes Vzz more positive, but uneven p orbitals, which aren't counted, often outweigh it.", "At Mg1, Mg2, Mg3, Zn1, Zn2, Zn3 and Zn4, a coarser mesh of k-points may change the gradient by up to a quarter, or by 0.04 × 10²¹ V/m² where it is small.", "At Mg2 the asymmetry comes out as 0.00, and 25Mg's coupling and highest NQR line as 0.151 and 0.045 MHz. Only Vzz is given as a value, and it shows only that the gradient is near zero, since in a metal so small a one may be mostly the k-mesh's noise."]}, "run_times": {"this_property": ["r²SCAN single point with electric field gradients (12 atoms, 1,323 k-points): 24 s on 16 vCPUs (AMD EPYC).", "r²SCAN single point with electric field gradients (12 atoms, 500 k-points): 30 s on 4 vCPUs (AMD EPYC).", "r²SCAN single point (12 atoms, 500 k-points): 51 s on 4 vCPUs (AMD EPYC).", "Together these used 12 vCPU-minutes."]}}